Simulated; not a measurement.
{"formula": "FeCo4", "space_group": "C2/m", "property": "magnetocrystalline anisotropy and orbital moments", "method": {"name": "r²SCAN with spin–orbit coupling, in the projected form, by second variation, summed by tetrahedra, without the spins' canting", "program": "dft", "known_error": "On 20 ferromagnetic metals in our tests, given their measured structures and orders, it had the measured easy direction for 16 and the anisotropy constant within a factor of two for 10, but another order can reverse its sign. r²SCAN has no unique form for spins that can tilt. On 60 random magnets with small cells, in the DFT code but with smearing, older PAW data and coarser k-meshes, the spin–orbit part in its multicollinear form, which we trust less, differed from the projected form's by a median of 21%, and had the other sign for 6."}, "notes": ["Spin–orbit coupling is added to the collinear state by second variation. In r²SCAN the spin moments within atomic spheres are Fe 2.93, Co1 2.06, Co2 2.03 μB. The magnetic atoms are taken to be those of Fe, Co1 and Co2.", "The anisotropy is for 0 K, and includes the dipolar energy. We haven't tested the orbital moments against measurements.", "An element's sites are numbered as they come in the structure.", "The remaining notes are on the crystal's structure and ground state.", "r²SCAN puts the magnetic metals Cr, Fe and Co too low in energy beside many of their compounds, so one that has been made can seem unstable, most of all where that element is among its competing phases.", "r²SCAN can give a metal moments that are too large, or that the real one lacks, and can choose the wrong order."], "caution": "Some of these results are doubtful; see the notes after them.", "structure": {"cell": {"a": 11.601, "b": 3.975, "c": 2.437, "beta": 98.12}, "sites": [["Fe", "2a", 0, 0, 0], ["Co", "4i", 0.2007, 0, 0.8078], ["Co", "4i", 0.4, 0, 0.6041]], "relaxed_in": "r²SCAN", "starting_structure": "a calculated one from the Alexandria database"}, "values": {"anisotropy_constant_MJ_per_m3": 0.073, "anisotropy_energy_meV_per_magnetic_atom": 0.0051, "easy_axis": "[−0.08 0 1]", "hard_axis": "b", "direction_is_clear_of_the_k_point_error": false, "spin_magnetisation_T": 2.21, "orbital_moments_μB": {"spins along [−0.08 0 1]": {"Fe": 0.051, "Co1": 0.072, "Co2": 0.071}, "spins along [0.43 0 1]": {"Fe": 0.05, "Co1": 0.071, "Co2": 0.074}}}, "measured": ["Measured on Fe0.2Co0.8 (alloy): saturation moment per atom 1.95 μB."], "ground_state": {"method": "r²SCAN", "program": "dft", "energy_above_hull_meV_per_atom": 24, "magnetic_order": "ferromagnetic"}, "notes_on_the_results": {"notes": ["The easiest direction comes out as [−0.08 0 1]. Spins along [0.43 0 1] cost 0.0051 meV per magnetic atom more, and along b, the hardest, 0.0062. The barrier between the first two is K = 0.073 MJ/m³, to within about 0.038 from the k-points and how they are summed. K is too near its error, so which direction is easier isn't settled.", "In meV per magnetic atom, the energy along [0.43 0 1] less that along [−0.08 0 1] is made of +0.0043 from spin–orbit coupling in second variation with smearing, −0.0006 from removing the smearing and +0.0014 from the dipolar fields between the atoms (without a sample's shape). Half the change in each element's spin–orbit energy is Fe +0.0031, Co +0.0013. That splits what two elements cause together equally between them, and would add up to the first part if second order were exact.", "Orbital moments are means over a site's atoms, projected on orthogonalised (Löwdin) atomic orbitals, in second variation, and positive where parallel to the atom's spin.", "The anisotropy field 2|K|/M would be 0.083 T and the hardness 0.14, but no field, magnetic hardness or energy product is given as a value, since K's sign isn't settled.", "The dipolar part is summed over the spin density of the run without spin–orbit coupling. It leaves out each atom's field on itself, taking an atom to be all the points that lie nearest to it.", "In its projected form, r²SCAN sees the spin density only along the direction that is being tested, so a tilt of the spins away from that direction has no exchange field. Symmetry lets the spins cant when they lie along some of these directions. The projected form leaves out the energy of that canting, which can exceed the whole anisotropy, and reverse its sign.", "The finest k-mesh has 6,144 points. The directions' energies are summed on it by tetrahedra, which have no smearing but converge more slowly with the k-mesh. The density, the spin and orbital moments and the elements' shares have a Gaussian smearing of 0.1 eV. The PAW data and the cutoff, of 561 eV, are the defaults of the DFT code."]}, "run_times": {"this_property": ["r²SCAN single point (5 atoms, 768 k-points, spin-polarised): 23 s on 4 vCPUs (Intel Xeon).", "NumPy and SciPy, dipolar sum over the spin density: 2 s on 4 vCPUs (Intel Xeon).", "r²SCAN single point with force-theorem magnetic anisotropy, continued from the converged state (5 atoms, 768 k-points, 6,144-point k-mesh for the non-self-consistent bands, spin-polarised): 4.7 min on 4 vCPUs (Intel Xeon).", "Together these used 20 vCPU-minutes."]}}